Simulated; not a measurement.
{"formula": "LaYb3S6", "space_group": "P2_1/m", "property": "surface energy and work function", "of": {"face": "(0 0 1)", "terminations": ["S, with Yb at 0.44 Å and S at 1.21 Å beneath it as cut", "S, with Yb at 0.39 Å beneath it as cut"]}, "method": {"name": "r²SCAN+rVV10 on a slab", "program": "dft", "known_error": "In our r²SCAN tests on four faces of Fe and Ni, work functions were 0.25 to 1.0 eV too low, and Fe's mean surface energy matched measurement; other magnets' are untested."}, "notes": ["The slab was started in the crystal's magnetic order, and no other was tried at the face.", "Its f electrons can settle in other orbitals than the crystal's, which isn't checked directly. In our tests that moved a metal's surface energy by about 0.1 J/m², and made an oxide's far too high.", "The surface stress is rough: in our test on one face of a metal, it went from 0.8 to 1.9 N/m with the mesh and the thickness.", "The moments are sizes, for each element's outermost atoms, however deep those lie. Each is within a sphere whose radius is about 0.4 of its atom's shortest bond, so a change in that bond at the face changes the value by that alone.", "The cut breaks 8.9 Yb–S (2.64 to 2.85 Å) and 4.5 La–S (3.03 Å) bonds per nm², for the two new faces together.", "The slab's two sides differ, so its energy and stress are their means, and any pair of numbers is in the order of the terminations.", "The slab is bare and stoichiometric. A learned potential (PET-OMat) chose its cut and starting positions, from which r²SCAN+rVV10 relaxed it, with its middle held. A reconstruction may have been missed, and no other thickness was tried.", "The values leave out spin–orbit coupling.", "The remaining notes are on the crystal's structure and ground state.", "r²SCAN binds trivalent Yb too weakly, by about 0.6 eV for each Yb atom beyond its usual error, and divalent YbCl₂ by 0.4, in our tests against measurement. It also puts Yb's filled 4f levels too high, which narrows the gap of a compound of divalent Yb or closes it.", "r²SCAN+rVV10 can give a metal moments that are too large, or that the real one lacks, and can choose the wrong order."], "caution": "The crystal's structure or ground state is in some doubt; see the notes after the results.", "values": {"mean_surface_energy_J_per_m2": 0.95, "work_function_eV": [5.65, 5.58], "mean_tensile_surface_stress_averaged_over_directions_N_per_m": 0.0, "outer_atoms_move_out_from_slab_middle_A": [{"S": -0.03}, {"S": 0.1}], "moment_within_spheres_of_topmost_atoms_μB": [{"Yb": 0.61}, {"Yb": 0.7}], "their_moment_within_spheres_in_the_crystal_μB": [{"Yb": 0.74}, {"Yb": 0.73}]}, "structure": {"cell": {"a": 11.234, "b": 3.984, "c": 10.858, "beta": 108.52}, "sites": [["La", "2e", 0.1991, 0.25, 0.0549], ["Yb", "2e", 0.0005, 0.25, 0.6836], ["Yb", "2e", 0.3345, 0.25, 0.4503], ["Yb", "2e", 0.5866, 0.25, 0.1615], ["S", "2e", 0.1075, 0.25, 0.4759], ["S", "2e", 0.2531, 0.25, 0.8009], ["S", "2e", 0.5515, 0.25, 0.3909], ["S", "2e", 0.5928, 0.25, 0.9173], ["S", "2e", 0.768, 0.25, 0.7266], ["S", "2e", 0.9609, 0.25, 0.1194]], "relaxed_in": "r²SCAN+rVV10", "starting_structure": "a calculated one from the Materials Project", "slab": {"atoms": 40, "thickness_A": 10.3, "surface_cell": {"a": 7.97, "b": 11.92, "gamma": 109.5}}}, "ground_state": {"method": "r²SCAN+rVV10", "program": "dft", "energy_above_hull_meV_per_atom": 56, "magnetic_order": "antiferromagnetic"}, "notes_on_the_results": {"notes": ["The remaining notes are on the crystal's structure and ground state.", "The crystal's relaxation moved far from the starting structure.", "With an open 4f shell on Yb, the crystal may really have a gap: in our tests r²SCAN left none in NaYbS₂, to which HSE06 gave 2.2 eV."]}, "run_times": {"this_property": ["The learned potential PET-OMat, first guess at the structure, which DFT may not use (40 atoms): 11 s on 4 vCPUs (Intel Xeon).", "The learned potential PET-OMat, screening and relaxations of candidate slabs, 3 runs (at most 96 atoms): from 85 s (1 face) to 4.1 min (7 faces) on 16 vCPUs (AMD EPYC), summing to 7.8 min.", "r²SCAN+rVV10 relaxation in a fixed cell, 3 runs (spin-polarised, cell with vacuum): from 1.7 min (40 atoms, 20 k-points, 5 steps) to 7.1 min (80 atoms, 10 k-points, 7 steps) on 16 vCPUs, summing to 12 min.", "r²SCAN+rVV10 single point, 6 runs (spin-polarised): from 2.1 min (40 atoms, 35 k-points, cell with vacuum) to 8.4 min (80 atoms, 21 k-points, cell with vacuum) on 16 vCPUs, summing to 27 min.", "r²SCAN+rVV10 single point with band energies (40 atoms, 35 k-points, bands at 17 k-points, spin-polarised, cell with vacuum): 3.9 min on 16 vCPUs (AMD EPYC).", "Together these used 14 vCPU-hours.", "These runs were for 3 cuts of its faces together."]}}